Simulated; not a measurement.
{"formula": "SrTa4O11", "space_group": "P6_322", "property": "Bader charges", "method": {"name": "r²SCAN, with Bader's analysis of the density", "program": "our DFT code", "known_error": "In our tests on over 100 crystals, our DFT code's and VASP's mean charges of an element differed by 0.01 e in the median, and by about 0.3 e at most, in perchlorates, where our DFT code's match a calculation with all the electrons."}, "notes": ["Sites are numbered by element in the order of the structure's list, and are given only where an element's atoms differ by 0.05 e or more.", "A Bader charge is not an oxidation state: in a salt it's usually smaller, and in an alloy it also counts how the atoms share the space.", "Our own script averages the atoms' charges, and gives any maximum of the density on a bond between two like atoms of a non-metal or metalloid to those atoms.", "The values leave out spin–orbit coupling.", "The remaining notes are on the crystal's structure and ground state.", "In a wide-gap oxide of Ti, V, Nb, Ta, Mo or W, the gap in r²SCAN is typically 0 to 15% below the measured edge of absorption, by our tests.", "With spin–orbit coupling a gap in r²SCAN is usually too narrow, so it needn't be nearer the real one than the gap without."], "values": {"mean_charges_e": {"Sr": 1.67, "Ta": 3.06, "O": -1.27}, "charges_of_unlike_sites_e": {"O1": -1.3, "O2": -1.23, "O3": -1.27}, "mean_basin_volumes_Å3": {"Sr": 16.5, "Ta": 9.0, "O": 13.7}}, "structure": {"cell": {"a": 6.263, "c": 12.356}, "sites": [["Sr", "2c", "1/3", "2/3", 0.25], ["Ta", "2d", "1/3", "2/3", 0.75], ["Ta", "6g", 0.6433, 0, 0], ["O", "4f", "1/3", "2/3", 0.0342], ["O", "6g", 0.2448, 0, 0], ["O", "12i", 0.0624, 0.4343, 0.6542]], "relaxed_in": "r²SCAN", "starting_structure": "a measured one from the Crystallography Open Database"}, "ground_state": {"method": "r²SCAN", "program": "our DFT code", "energy_above_hull_meV_per_atom": 0, "magnetic_order": "none"}, "notes_on_the_results": {"notes": ["The basins leave out 3% of the cell, where the density is under 0.001 electrons per bohr³."]}, "run_times": {"this_property": ["Our DFT code, r²SCAN single point with Bader charges (32 atoms, 108 k-points): 63 s on 4 vCPUs (Intel Xeon)."]}}